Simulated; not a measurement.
{"formula": "BaMn(SO4)2", "space_group": "R-3", "property": "relaxed structure and formation energy", "method": {"name": "r²SCAN+U (U = 1.7 eV on Mn)", "program": "dft", "known_error": "On oxides and halides with a U in our tests, it missed measured formation enthalpies by 0.03 eV per atom and volumes by 1% on average. Its competing phases and elements may have used any of our builds. Put on one zero, their energies agreed within 0.13 meV per atom in nine of ten, but about one magnetic run in fifty ended in another state."}, "notes": ["A learned potential took the relaxation's first steps, and DFT finished it. No distortion of lower symmetry was looked for, except any that an order of spins or orbitals brings, so the crystal may be unstable against one.", "The hull is built from a list of measured and predicted phases of these elements, in the same method. Most of those were relaxed by a learned potential and then loosely by DFT, which in a few left the potential's cell as it was.", "The energies of the metals with a U, and of O₂, F₂ and Cl₂, each have a shift that is fitted to measured formation enthalpies.", "A label such as O1 counts that element's sites, in the structure's order.", "The formation energy is relative to bcc Ba, Mn's fitted energy, orthorhombic S₈ and O₂'s fitted energy.", "Our list of phases has no other structure of this formula, so none was compared.", "In our tests on oxides of divalent Mn or Ni, the gap in r²SCAN with a U was mostly too narrow, by up to 1.8 eV.", "r²SCAN+U can choose the wrong magnetic order, or give one to a crystal that really has none."], "caution": "Some of these results are doubtful; see the notes after them.", "values": {"formation_energy_eV_per_atom": -2.191, "energy_above_hull_meV_per_atom": 9, "band_gap_eV": 5.19, "gap_is_direct": false, "least_direct_gap_eV": 5.56, "density_g_per_cm3": 4.05, "volume_Å3_per_atom": 13.14, "magnetic_order": "ferromagnetic", "kind_of_order_is_decided_in_this_method": false, "net_moment_μB_per_formula_unit": 5.0, "dimensions_of_bonding": 3, "is_polar": false, "nearest_neighbours_Å": {"S–O": 1.48, "Mn–O": 2.19, "Ba–O": 2.9}, "neighbours": {"Ba": "12 O (6 at 2.90 and 6 at 3.01 Å) [distorted BaO₁₂ cuboctahedron]", "Mn": "6 O at 2.19 Å [MnO₆ octahedron]", "S": "4 O (3 at 1.48 and 1 at 1.49 Å)", "O1": "1 S at 1.49 Å and 3 Ba at 2.90 Å", "O2": "1 S at 1.48 Å, 1 Mn at 2.19 Å (S–O–Mn 132°) and 1 Ba at 3.01 Å"}, "lowest_mixture_of_other_formulas": [{"formula": "BaSO4", "space_group": "Pnma", "share_of_atoms": 0.5, "formation_energy_eV_per_atom": -2.551, "structure_is_from": "the Materials Project"}, {"formula": "MnSO4", "space_group": "Cmcm", "share_of_atoms": 0.5, "formation_energy_eV_per_atom": -1.848, "structure_is_from": "the Materials Project"}], "energy_above_that_mixture_meV_per_atom": 9}, "structure": {"cell": {"a": 4.956, "c": 22.233}, "sites": [["Ba", "3a", 0, 0, 0], ["Mn", "3b", 0, 0, 0.5], ["S", "6c", 0, 0, 0.246], ["O", "6c", 0, 0, 0.3129], ["O", "18f", 0.0087, 0.2884, 0.2255]], "relaxed_in": "r²SCAN+U (U = 1.7 eV on Mn)", "before_relaxation": {"source": "a calculated one from the Alexandria database", "space_group": "R-3", "cell": {"a": 5.018, "c": 22.772}, "sites": [["Ba", "3a", 0, 0, 0], ["Mn", "3b", 0, 0, 0.5], ["S", "6c", 0, 0, 0.2453], ["O", "6c", 0, 0, 0.3111], ["O", "18f", 0.0129, 0.2889, 0.2252]]}}, "notes_on_the_results": {"notes": ["The lowest orders that were compared lie within 1 meV per magnetic atom of each other, so in this method the crystal would order only below about 10 K, if at all, unless other pairs of spins couple more strongly.", "Through its 12 O, Ba shares edges with 6 Ba and 6 S, and corners with 6 Mn. Through its 6 O, Mn shares corners with 6 Ba and 6 S. Through its 4 O, S shares edges with 3 Ba, and corners with 3 Mn.", "The magnetic order is undecided, since the lowest states are too close to rank with confidence.", "The gap depends on the order: in r²SCAN+U and on the same k-points, another state, with opposed spins and no net moment, has a gap that is 0.26 eV wider.", "Occupations of the d shells' natural orbitals, out of 1 for each spin, with U = 1.7 eV on Mn: Mn, majority 1.00 × 3, 0.99 × 2 and minority 0.07 × 2, 0.02 × 3.", "The band gap is indirect, from the zone-boundary point k = (0.5, 0, 0.5) to Γ. Both edges of the gap belong to the majority spin. The least direct gap within one spin lies at Γ. Here k is in the reciprocal axes of the conventional cell."]}, "run_times": {"relaxation_and_ground_state": ["The learned potential PET-OMat, first guess at the structure, which DFT may not use (12 atoms): 8 s on 4 vCPUs (AMD EPYC).", "r²SCAN+U single point, 6 runs (spin-polarised): from 6 s (12 atoms, 49 k-points, light settings) to 11 s (24 atoms, 25 k-points, light settings) on 4 vCPUs (AMD EPYC), summing to 49 s.", "r²SCAN+U single point, 4 runs (spin-polarised): from 7 s (24 atoms, 24 k-points, light settings) to 30 s (24 atoms, 128 k-points) on 16 vCPUs (AMD EPYC), summing to 57 s.", "r²SCAN+U relaxation (12 atoms, 64 k-points, spin-polarised, 6 steps): 8 s on 16 vCPUs (AMD EPYC).", "r²SCAN+U single point with band energies, 2 runs (12 atoms, 256 k-points, spin-polarised): 13 s (bands at 78 k-points) and 15 s (bands at 31 k-points) on 16 vCPUs (AMD EPYC).", "Together these used 29 vCPU-minutes."]}}